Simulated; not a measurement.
{"formula": "KNOF2", "space_group": "Pnma", "property": "band gap", "method": {"name": "HSE06, without phonons or spin–orbit coupling, but for the values that name the coupling", "program": "dft"}, "notes": ["HSE06's band edges were sought on its k-mesh, at points where the ground state's bands lie at or near their edges, and where its own levels pointed to a narrower gap. So a place that symmetry doesn't fix is usually taken from those bands, and is only rough.", "Coordinates of k are in the reciprocal axes of the conventional cell."], "caution": "The crystal's structure or ground state is in some doubt; see the notes after the results.", "structure": {"cell": {"a": 6.838, "b": 6.279, "c": 7.309}, "sites": [["K", "4c", 0.1152, 0.25, 0.1172], ["N", "4c", 0.0191, 0.25, 0.7117], ["O", "4c", 0.0485, 0.25, 0.5628], ["F", "8d", 0.1739, 0.0186, 0.8156]], "relaxed_in": "r²SCAN", "starting_structure": "a calculated one from the Materials Project"}, "values": {"band_gap_eV": 5.11, "gap_type": "indirect", "valence_top_at": "near k = (0, 0.33, 0)", "conduction_bottom_at": "Γ", "least_direct_gap_eV": 5.14, "least_direct_gap_at": "Γ", "band_gap_with_spin_orbit_eV": 5.1}, "ground_state": {"method": "r²SCAN", "program": "dft", "energy_above_hull_meV_per_atom": 0, "band_gap_eV": 3.77, "magnetic_order": "none"}, "notes_on_the_results": {"notes": ["The gap with spin–orbit coupling is HSE06's, less the 0.01 eV that the coupling takes from the gap in r²SCAN on this structure.", "The remaining notes are on the crystal's structure and ground state.", "The crystal's relaxation moved far from the starting structure."], "on_the_method": {"known_error": "In our tests on crystals other than halides to which it gave 4 to 6 eV, HSE06 missed 14 measured band gaps by 0.4 eV on average, nearly always too narrow, and 28 edges of absorption by as much, either way."}}, "run_times": {"this_property": ["HSE06 single point with band energies (20 atoms, 3×3×3 k-mesh, bands at 9 k-points): 15 s on 16 vCPUs (AMD EPYC).", "r²SCAN+SOC single point with band energies (20 atoms, 36 k-points, with a search for the band edges over many further k-points): 12 s on 16 vCPUs (AMD EPYC).", "Together these used 7.2 vCPU-minutes.", "Of these, the runs added for a study of the band edges with spin–orbit coupling (methods run: r²SCAN+SOC) used 3.2 vCPU-minutes.", "A calculation may also rest on runs that weren't added for it."]}}